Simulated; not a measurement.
{"formula": "NaGd2OsO6", "space_group": "P2_1/c", "property": "band gap", "method": {"name": "HSE06, without phonons or spin–orbit coupling", "program": "dft", "known_error": "In our one test on a magnet of a 4d or 5d metal HSE06's gap was about 2 eV wider than the measured one, and in 44 magnetic insulators of 3d metals it missed by 0.7 eV on average."}, "notes": ["Whether the gap is direct is judged in the zone of the magnetic cell, which is twice as large as the crystal's primitive cell and folds its bands.", "Excitations within a partly filled d shell can absorb light far below this gap.", "Spin–orbit coupling, which is left out, may change this gap.", "The remaining notes are on the crystal's structure and ground state.", "The magnetic orders were compared without spin–orbit coupling, which is strong on Os, and can change which is lowest.", "r²SCAN can choose the wrong magnetic order, or give one to a crystal that really has none."], "caution": "The crystal's structure or ground state is in some doubt; see the notes after the results.", "structure": {"cell": {"a": 5.435, "b": 5.848, "c": 9.478, "beta": 123.8}, "sites": [["Na", "2a", 0, 0, 0], ["Gd", "4e", 0.2206, 0.0732, 0.745], ["Os", "2d", 0.5, 0, 0.5], ["O", "4e", 0.1485, 0.1727, 0.4452], ["O", "4e", 0.2612, 0.7166, 0.4226], ["O", "4e", 0.4042, 0.0604, 0.2706]], "relaxed_in": "r²SCAN", "starting_structure": "a calculated one from the Open Quantum Materials Database"}, "values": {"band_gap_eV": 2.65, "gap_type": "indirect", "least_direct_gap_eV": 2.71, "band_gap_with_spin_orbit_eV": null}, "ground_state": {"method": "r²SCAN", "program": "dft", "energy_above_hull_meV_per_atom": 0, "band_gap_eV": 1.41, "band_gap_with_spin_orbit_eV": 1.23, "magnetic_order": "antiferromagnetic"}, "notes_on_the_results": {"notes": ["HSE06 with spin–orbit coupling isn't set up here for magnets. The change that the coupling makes in r²SCAN would leave a gap of 2.47 eV, but what it does to this partly filled shell there needn't hold in HSE06.", "The remaining notes are on the crystal's structure and ground state.", "The ground state's band edges weren't searched for again with spin–orbit coupling, so its gap with that may be too wide."]}, "run_times": {"this_property": ["HSE06 single point with band energies (40 atoms, 18 k-points, bands at 7 k-points, spin-polarised): 99 s on 32 vCPUs (Intel Xeon)."]}}